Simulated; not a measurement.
{"formula": "CoPdSi", "space_group": "P4/nmm", "property": "magnetic ground state among collinear orders", "method": {"name": "r²SCAN", "program": "dft", "known_error": "On metals of V to Ni other than oxides and halides in our tests, it told rightly whether a magnet has a net moment or is an antiferromagnet in 82 of 96, made strong magnets' net moments 14% too large on average, and gave moments to 13 of 22 that have no magnetic order. Its competing phases and elements may have used any of our builds. Put on one zero, their energies agreed within 0.13 meV per atom in nine of ten, but about one magnetic run in fifty ended in another state."}, "notes": ["The moments are spins alone, and a site's is that within a sphere whose radius is about 0.4 of its atom's shortest bond.", "Moments that are too large can reverse the polarisation's sign, as they do in iron.", "r²SCAN puts the magnetic metals Cr, Fe and Co too low in energy beside many of their compounds, so one that has been made can seem unstable, most of all where that element is among its competing phases.", "In our tests r²SCAN made most magnetic metals' net moments too large, a few by over half. A weak moment can be several times too large, and even a large one may not be real."], "caution": "Some of these results are doubtful; see the notes after them.", "values": {"magnetic_order": "ferromagnetic", "kind_of_order_is_decided_in_this_method": false, "net_moment_μB_per_formula_unit": 0.3, "magnetisation_T": 0.093, "site_moments_μB": {"Co": 0.34}, "spin_polarisation_at_fermi_level_percent": -40, "list_of_orders": [{"order": "spins opposed in all of the Co–Co pairs at 6.01 Å", "energy_meV_per_magnetic_atom": -1.9}, {"order": "parallel spins", "energy_meV_per_magnetic_atom": 0}, {"order": "no moments", "energy_meV_per_magnetic_atom": 2.8}]}, "structure": {"origin_choice": 2, "cell": {"a": 3.535, "c": 6.014}, "sites": [["Co", "2a", 0.75, 0.25, 0], ["Pd", "2c", 0.25, 0.25, 0.3691], ["Si", "2c", 0.25, 0.25, 0.7671]], "relaxed_in": "r²SCAN", "starting_structure": "a calculated one from the Alexandria database"}, "ground_state": {"method": "r²SCAN", "program": "dft", "energy_above_hull_meV_per_atom": 54}, "notes_on_the_results": {"notes": ["By their coarse meshes of k-points, the list's energies can be several meV off.", "The polarisation is averaged over about 0.1 eV, and is negative since it favours the minority spin.", "Learned potentials relaxed some other structures of this formula and put them higher, and DFT didn't calculate them, so one may still be lower.", "The magnetic order is undecided, since the lowest states are too close to rank with confidence. One of them has opposed spins and no net moment, and the values are for another. DFT often gives a metal weak moments that the real one lacks, so this one's may not be real.", "This is the lowest state found from nine collinear starts. The list's distances and energies, per Co, are from rougher runs with fewer k-points, on the structure relaxed from parallel spins. With the full k-points, and relaxed only where that promised a gain, the best other state lies within 0.1 meV per Co of it."]}}